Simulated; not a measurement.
{"formula": "HoCuP2", "space_group": "P4/nmm", "property": "Seebeck coefficient against doping and temperature", "of": {"carriers": "electrons"}, "method": {"name": "Boltzmann equation at a constant relaxation time, on r²SCAN's bands with spin–orbit coupling", "program": "VASP 6.6.1 and BoltzTraP2 26.3.1", "known_error": "In our tests on six undoped semimetals at 300 K, it had the wrong sign in four, and missed the measured coefficients by 9 to 177 μV/K. In later tests with our DFT code on ScAs and WSi₂, whose bands overlap by over 1 eV, it had the right signs, and missed their small coefficients by up to 7 μV/K. Our only test on a doped crystal whose bands overlap by over 0.1 eV in r²SCAN was Cu₃SbSe₄, which is really a semiconductor, and there it missed measured coefficients by up to 340 μV/K."}, "notes": ["The bands are VASP's, with its own PAW files, since our DFT code can't give spin–orbit coupling with the PAW files that we made to hold 4f in the core. So their gap without the coupling can differ from the ground state's.", "Each mass is that of one parabolic band with as many electrons and the same conductivity or Seebeck coefficient. Those are of the electrons alone, and count the undoped crystal's own among them. The Seebeck mass is null where no such band was found.", "While one sign of carrier conducts, the coefficient depends on how the relaxation time changes with energy, and not on its length. The second set of values has scattering in proportion to the density of states, which in doped crystals missed measurements by more, nearly always falling short, and sometimes had the wrong sign. Among undoped semimetals it had the measured sign in CoSi, NbP, NbAs, TaAs and ScAs, but on r²SCAN's bands not in Fe₂VAl.", "Doping only moves the Fermi level in the static crystal's bands, which is crude at 10²¹ per cm³. Phonon drag and polarons are left out, and whether the crystal can be so doped or so heated isn't calculated.", "The remaining notes are on the crystal's structure and ground state.", "A real form can lie above another if it is made at high pressure or temperature. DFT can also misrank two forms, as r²SCAN puts rutile above anatase, and hcp Co above bcc.", "Ho is calculated as trivalent, with its 4f electrons held in the core, so their moment and levels are left out. Its PAW file is pslibrary's, regenerated with an added f projector that was set by agreement with VASP."], "caution": "Some of these results are doubtful; see the notes after them.", "structure": {"origin_choice": 2, "cell": {"a": 3.696, "c": 9.693}, "sites": [["Ho", "2c", 0.25, 0.25, 0.2689], ["Cu", "2a", 0.75, 0.25, 0], ["P", "2b", 0.75, 0.25, 0.5], ["P", "2c", 0.25, 0.25, 0.8456]], "relaxed_in": "r²SCAN", "starting_structure": "a calculated one from the Materials Project"}, "values": {"seebeck_coefficient_microvolt_per_K": null}, "ground_state": {"method": "r²SCAN", "program": "our DFT code", "energy_above_hull_meV_per_atom": 22, "magnetic_order_without_4f_moments": "none"}, "notes_on_the_results": {"notes": ["The interpolation misses further points by about 17 meV, which is more than our check allows. So the figures are only a guide, and aren't counted as this crystal's values.", "The undoped crystal's own electrons and holes change the coefficient by 10 μV/K or more up to 10²¹ per cm³ at 300 K, up to 10²¹ at 600 K and up to 10²¹ at 900 K, and the second set's often at heavier doping and lower temperature too. Those values, of which some even have their sign reversed, hang on the overlap, and on giving electrons and holes the same relaxation time. r²SCAN can close a real gap.", "The bands have an overlap of 1.14 eV, against an overlap of 0.97 eV without spin–orbit coupling. A narrow gap or an overlap can change much with the method, and these results with it. The 4f electrons of Ho are held in the core. That leaves out their moments, which would scatter the carriers, and their levels, which may lie in the gap and trap them.", "Within 0.3 eV of their bottom, the conduction bands have minima at a point near k = (0.46, 0, 0) (4 valleys), at a point near k = (0.3, 0.12, 0) (8 valleys, 0.22 eV higher), at a point near k = (0.28, 0.11, 0.5) (8 valleys, 0.23 eV higher) and at a point near k = (0.42, 0.02, 0.5) (4 valleys, 0.24 eV higher). Here k is in the reciprocal axes of the conventional cell. Valleys with a barrier of under 15 meV between them count as one.", "BoltzTraP2 interpolated the bands from 694 k-points that symmetry leaves distinct, and misses further points in and around the overlap by about 17 meV.", "If the real crystal has a gap, even HSE06 may leave it too narrow or closed, since the structure was relaxed without one, which can move the bonds that set it.", "The undoped values hang on the overlap, and the coefficient above all on the assumption that electrons and holes have the same relaxation time.", "The values without an axis are for grains of all orientations side by side. It can conduct under 5% as well along c as it does at best, so the coefficient there is of little use, and a few carriers of the other sign can set it.", "The highest power factor is sought among the dopings of 10¹⁷ to 10²¹ per cm³ that give the coefficient the carriers' own sign, and leave the Fermi level within 0.5 eV of the overlap. At 300, 600 and 900 K it is still rising at one of those limits. At 300, 600 and 900 K its coefficient is under 100 μV/K in size, so the carriers' own conduction of heat would leave a poor thermoelectric.", "The remaining notes are on the crystal's structure and ground state.", "Another structure of this formula, one built by analogy in space group Pnma, lies 15 meV per atom below the crystal."]}, "run_times": {"this_property": ["VASP, r²SCAN single point, 2 runs (8 atoms): 21 s (32 k-points, light settings) and 94 s (324 k-points) on 4 vCPUs (Intel Xeon).", "VASP, r²SCAN single point with band energies (8 atoms, 324 k-points, bands at 101 k-points): 4.2 min on 4 vCPUs (AMD EPYC).", "VASP, r²SCAN+SOC single point with band energies, 4 runs (8 atoms, 384 k-points): from 8.6 min (bands at 40 k-points) to 25 min (bands at 267 k-points) on 16 vCPUs (AMD EPYC), summing to 77 min.", "BoltzTraP2, band interpolation and Boltzmann transport (8 atoms, 18 bands, 694 irreducible k-points): 24 s on 4 vCPUs (AMD EPYC).", "BoltzTraP2, band interpolation and search for valleys (8 atoms, 18 bands, 694 irreducible k-points): 18 s on 4 vCPUs (AMD EPYC).", "Together these used 21 vCPU-hours."]}}